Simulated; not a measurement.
{"material": "amorphous SiO₂/largely crystalline HfO₂ with an oxide layer of 75% La and 25% Lu", "family": "dipole layers between amorphous silica and largely crystalline hafnia", "design": {"dopant": "Lu", "codopant": "La", "share": 75}, "added_cations_1e14_per_cm2": {"La": 5.44, "Lu": 1.81}, "method": "Learned potentials made this structure. NEP89 quenched the two films, and PET-MAD relaxed them, and then, with every mass set to 25 u, melted the middle of the stack at 5000 K, held it at 3200 K for 4.5 ps, cooled it to 1400 K in 9 ps and then to 100 K, and relaxed it. r²SCAN at 500 eV (PAW, Γ point, dipole correction) then relaxed it for up to 12 steps, towards 0.12 eV/Å. Atoms tagged 0 stayed where the potentials put them, and those tagged 2 moved as one body. The undoped stacks' and crystalline oxides' values were calculated beforehand in the DFT code, with the same PAW files. A threshold shift is the vacuum step of a blank, which is the same stack with a layer of HfO₂, less this stack's.", "check_against_measurements": "This method missed its check: for six elements, differences between mean shifts were 0.32 V off, where 0.25 was allowed and predicting no change gives 0.44. That supports a large change's direction, and not its size. The other quantities are unchecked. No measured shift was compared for Lu.", "limits": "There is no silicon channel, gate metal or fixed charge, and the layer was put at the interface by hand. The potentials have no explicit long-range electrostatics. PET-MAD's energies favour large dipoles more than r²SCAN's do, so it probably exaggerates differences between layers. The slab's free faces can set its gap. The melt's height is fixed by an assumed volume for each oxide, which the added thickness mostly repeats.", "note": "This is one small glass. Its step scatters from glass to glass by 0.6 to 1.2 V, depending on the layer, so only the mean of many is a prediction. A state's shares are as the DFT code divides it among the atoms, and another division would give other shares.", "zero_of_the_shifts": "The blank only adds HfO₂ to HfO₂, which should shift nothing, yet its vacuum step lies 0.26 ± 0.05 V from that of the stack with no layer, for an unknown cause. So the zero of these shifts is unsure by about that much, and those from the blank were mostly more negative than the measured ones.", "threshold_shift_of_all_cells_V": {"mean": -0.518, "standard_error": 0.065, "cells": 128, "mean_from_the_stack_with_no_layer": -0.254}, "r2SCAN": {"vacuum_step_hafnia_less_silica_eV": -0.508, "slab_gap_eV": 4.159, "highest_filled_state_shares": {"O": 0.82, "Si": 0.01, "Hf": 0.01, "La": 0.04, "Lu": 0.13}, "lowest_empty_state_shares": {"O": 0.39, "Si": 0.0, "Hf": 0.6, "La": 0.0, "Lu": 0.0}, "threshold_shift_V": -0.49, "largest_force_left_eV_per_angstrom": 0.044, "dopants": {"La": {"effective_coordination_number": 5.65, "oxygen_bond_angstrom": 2.415, "share_of_its_oxygens_on_Si": 0.45, "share_of_its_oxygens_on_Hf": 0.55}, "Lu": {"effective_coordination_number": 5.76, "oxygen_bond_angstrom": 2.209, "share_of_its_oxygens_on_Si": 0.42, "share_of_its_oxygens_on_Hf": 0.58}}, "Si_O_Si_bridges": 43, "oxygens_on_one_Si": 10, "O_O_bonds": 0}, "structure_from_the_learned_potentials": {"cell_angstrom": [10.5, 10.5, 29.0], "elements": "O O Si Si Si Si O Si O O O Si O O O O O O O O Si Si Si Si O O O O O O O Si O O O O O O Si O Si O O O Si Si Si Si O O Si Si Si O O O Si O O O O O O Si Si Si O O O O O O Hf O O O Hf O Hf O O Hf Hf O Hf O O O O Hf O Hf Hf O O O O O O O O O O O O O O O O Hf O O Hf Hf O Hf O O O O Hf Hf Hf O Hf Hf Hf Hf O O O O O O Hf O O O O Hf Hf O O Hf La O Lu O O La O O La Lu O La La O La O O O O O", "tags": "01000011111001110101001001000010001001101101101111101111101100010011000011211122222122212221112211222121211111121222211212121221121122211211212111111111111111111111", "positions_angstrom": [[1.488, 1.186, 6.812], [3.622, 1.334, 9.89], [5.208, 3.607, 6.156], [2.001, 6.512, 8.376], [0.108, 1.765, 7.506], [2.524, 10.424, 6.586], [7.686, 0.904, 12.913], [6.49, 0.446, 11.927], [3.444, 3.299, 11.401], [3.314, 0.931, 12.58], [8.057, 1.657, 9.209], [10.142, 4.735, 7.806], [2.964, 9.984, 8.104], [10.155, 5.337, 13.055], [4.676, 9.424, 9.968], [7.06, 10.199, 10.622], [0.076, 7.246, 5.012], [9.583, 7.822, 14.002], [6.92, 10.474, 6.024], [5.589, 7.425, 11.714], [5.449, 0.636, 6.358], [6.545, 5.991, 6.297], [3.861, 4.887, 11.36], [3.738, 6.014, 6.02], [5.057, 3.62, 7.772], [6.775, 3.908, 9.729], [7.717, 6.801, 5.541], [5.443, 2.107, 5.679], [2.614, 6.814, 5.188], [1.752, 9.341, 5.654], [2.175, 7.341, 9.721], [5.653, 4.68, 8.835], [9.348, 0.839, 6.997], [1.266, 7.563, 7.38], [6.835, 6.266, 13.912], [9.539, 5.99, 6.985], [3.376, 6.123, 7.606], [3.208, 8.504, 11.908], [8.46, 2.421, 13.015], [9.103, 8.836, 6.127], [4.748, 8.762, 11.444], [0.453, 1.603, 9.084], [10.342, 3.314, 7.026], [1.482, 9.746, 10.45], [8.173, 3.157, 9.865], [9.23, 7.217, 5.941], [3.977, 1.783, 11.426], [5.482, 6.578, 13.161], [4.572, 5.187, 9.91], [9.301, 4.182, 9.164], [0.497, 0.525, 10.358], [4.172, 0.146, 8.983], [1.862, 8.271, 11.012], [7.503, 3.235, 13.976], [8.661, 2.989, 11.436], [0.715, 7.607, 11.932], [0.124, 6.892, 13.274], [7.96, 9.428, 8.221], [0.772, 1.523, 11.574], [9.565, 10.275, 10.219], [6.523, 4.466, 5.73], [3.907, 4.44, 5.593], [3.986, 0.092, 5.838], [8.153, 0.014, 9.501], [1.427, 7.761, 5.764], [8.323, 10.082, 6.795], [5.472, 9.82, 12.534], [2.409, 5.523, 11.448], [5.176, 6.732, 5.83], [1.083, 5.178, 8.416], [6.45, 5.825, 7.948], [5.37, 0.556, 7.977], [7.396, 1.89, 19.925], [6.29, 2.565, 16.466], [7.524, 4.397, 22.166], [2.0, 4.651, 16.321], [5.876, 9.966, 18.159], [9.333, 5.688, 20.271], [7.525, 8.178, 23.545], [0.53, 6.931, 21.963], [4.025, 4.402, 22.175], [5.775, 5.513, 22.449], [4.023, 8.18, 23.55], [9.203, 0.533, 20.36], [5.775, 0.269, 22.457], [0.525, 4.401, 22.175], [9.274, 1.632, 23.937], [3.329, 1.613, 15.357], [2.274, 1.636, 23.945], [4.024, 2.932, 23.569], [5.775, 1.634, 23.935], [0.476, 7.244, 19.84], [7.627, 6.891, 19.739], [2.281, 1.0, 20.213], [2.275, 9.329, 23.982], [2.275, 4.081, 23.988], [4.525, 8.717, 18.897], [1.598, 3.56, 13.654], [9.271, 4.077, 23.987], [0.528, 9.655, 22.165], [4.017, 1.683, 21.982], [2.218, 8.251, 20.045], [2.273, 6.886, 23.928], [4.701, 4.651, 15.849], [7.523, 1.679, 21.98], [7.304, 8.566, 18.627], [0.287, 0.616, 18.308], [5.771, 6.215, 20.269], [7.545, 0.731, 18.264], [4.347, 2.794, 16.536], [0.506, 5.978, 18.226], [4.013, 6.931, 21.964], [9.169, 9.731, 18.622], [0.527, 8.179, 23.55], [5.777, 9.325, 23.977], [2.275, 0.275, 22.462], [7.525, 9.652, 22.158], [2.8, 8.458, 16.319], [3.564, 3.276, 18.425], [4.023, 9.656, 22.165], [0.556, 4.571, 14.926], [0.524, 2.932, 23.569], [4.231, 1.918, 19.848], [9.276, 6.882, 23.917], [0.343, 1.803, 19.834], [9.275, 5.512, 22.449], [2.274, 5.519, 22.454], [3.941, 7.069, 19.818], [5.756, 0.464, 20.281], [5.778, 4.078, 23.988], [8.97, 2.992, 19.45], [2.317, 5.647, 20.284], [5.773, 6.884, 23.915], [0.526, 1.684, 21.982], [7.525, 2.93, 23.565], [5.85, 3.07, 19.933], [4.332, 0.896, 18.097], [9.273, 9.322, 23.975], [9.247, 8.241, 20.123], [9.5, 4.612, 18.353], [9.276, 0.269, 22.458], [9.558, 4.249, 16.301], [7.523, 6.925, 21.961], [2.241, 4.788, 18.376], [7.064, 4.821, 15.602], [9.826, 2.143, 13.818], [1.51, 1.425, 13.663], [1.265, 6.517, 14.518], [5.613, 1.742, 11.534], [0.809, 3.977, 11.444], [5.865, 10.052, 16.177], [1.51, 10.047, 14.492], [7.702, 0.939, 15.689], [3.344, 6.398, 15.777], [4.459, 7.348, 14.185], [3.854, 9.791, 14.672], [0.309, 8.645, 15.739], [3.594, 6.253, 18.003], [2.382, 9.796, 18.308], [8.994, 9.817, 16.582], [4.819, 5.174, 12.612], [7.828, 5.691, 18.097], [0.318, 8.552, 18.207], [0.812, 3.461, 18.881]]}, "structure_after_r2SCAN": {"cell_angstrom": [10.5, 10.5, 29.0], "elements": "O O Si Si Si Si O Si O O O Si O O O O O O O O Si Si Si Si O O O O O O O Si O O O O O O Si O Si O O O Si Si Si Si O O Si Si Si O O O Si O O O O O O Si Si Si O O O O O O Hf O O O Hf O Hf O O Hf Hf O Hf O O O O Hf O Hf Hf O O O O O O O O O O O O O O O O Hf O O Hf Hf O Hf O O O O Hf Hf Hf O Hf Hf Hf Hf O O O O O O Hf O O O O Hf Hf O O Hf La O Lu O O La O O La Lu O La La O La O O O O O", "tags": "01000011111001110101001001000010001001101101101111101111101100010011000011211122222122212221112211222121211111121222211212121221121122211211212111111111111111111111", "positions_angstrom": [[1.488, 1.186, 6.812], [3.626, 1.342, 9.876], [5.208, 3.607, 6.156], [2.001, 6.512, 8.376], [0.108, 1.765, 7.506], [2.524, 10.424, 6.586], [7.689, 0.98, 12.873], [6.467, 0.485, 11.919], [3.413, 3.336, 11.324], [3.208, 1.021, 12.562], [8.049, 1.672, 9.184], [10.142, 4.735, 7.806], [2.964, 9.984, 8.104], [9.887, 5.392, 12.763], [4.677, 9.428, 9.95], [7.027, 10.242, 10.611], [0.076, 7.246, 5.012], [9.269, 7.941, 13.595], [6.92, 10.474, 6.024], [5.49, 7.46, 11.708], [5.449, 0.636, 6.358], [6.545, 5.991, 6.297], [3.828, 4.915, 11.31], [3.738, 6.014, 6.02], [5.057, 3.62, 7.772], [6.754, 3.905, 9.722], [7.717, 6.801, 5.541], [5.443, 2.107, 5.679], [2.614, 6.814, 5.188], [1.752, 9.341, 5.654], [2.214, 7.417, 9.664], [5.653, 4.68, 8.835], [9.348, 0.839, 6.997], [1.266, 7.563, 7.38], [6.629, 6.418, 13.982], [9.539, 5.99, 6.985], [3.376, 6.123, 7.606], [3.138, 8.606, 11.878], [8.304, 2.579, 12.995], [9.103, 8.836, 6.127], [4.697, 8.815, 11.439], [0.436, 1.631, 9.079], [10.342, 3.314, 7.026], [1.458, 9.812, 10.395], [8.15, 3.167, 9.844], [9.23, 7.217, 5.941], [3.936, 1.824, 11.411], [5.308, 6.635, 13.151], [4.58, 5.224, 9.885], [9.28, 4.192, 9.142], [0.444, 0.564, 10.359], [4.172, 0.146, 8.983], [1.818, 8.327, 10.947], [7.211, 3.278, 13.894], [8.586, 3.05, 11.415], [0.637, 7.613, 11.764], [-0.155, 6.945, 13.031], [7.96, 9.428, 8.221], [0.644, 1.592, 11.555], [9.536, 10.282, 10.204], [6.523, 4.466, 5.73], [3.907, 4.44, 5.593], [3.986, 0.092, 5.838], [8.128, 0.027, 9.494], [1.427, 7.761, 5.764], [8.323, 10.082, 6.795], [5.427, 9.873, 12.524], [2.387, 5.572, 11.331], [5.176, 6.732, 5.83], [1.083, 5.178, 8.416], [6.45, 5.825, 7.948], [5.37, 0.556, 7.977], [6.919, 2.048, 19.694], [5.786, 2.676, 16.347], [7.035, 4.606, 21.937], [1.484, 4.681, 16.139], [5.394, 10.111, 17.989], [8.851, 5.872, 20.051], [7.036, 8.386, 23.316], [0.04, 7.14, 21.734], [3.536, 4.611, 21.946], [5.286, 5.722, 22.22], [3.534, 8.389, 23.322], [8.721, 0.7, 20.129], [5.286, 0.478, 22.228], [0.036, 4.61, 21.946], [8.785, 1.841, 23.708], [2.851, 1.637, 15.269], [1.784, 1.845, 23.716], [3.535, 3.141, 23.34], [5.286, 1.843, 23.706], [0.009, 7.421, 19.602], [7.148, 7.061, 19.514], [1.793, 1.149, 19.993], [1.786, 9.538, 23.753], [1.785, 4.29, 23.759], [4.029, 8.864, 18.654], [1.437, 3.744, 13.495], [8.782, 4.286, 23.758], [0.038, 9.864, 21.936], [3.528, 1.892, 21.753], [1.74, 8.435, 19.807], [1.784, 7.095, 23.699], [4.213, 4.722, 15.685], [7.034, 1.888, 21.751], [6.829, 8.72, 18.396], [-0.194, 0.803, 18.058], [5.288, 6.399, 20.045], [7.084, 0.864, 18.037], [3.844, 2.89, 16.4], [0.035, 6.148, 17.994], [3.524, 7.14, 21.736], [8.71, 9.882, 18.378], [0.037, 8.388, 23.321], [5.288, 9.534, 23.748], [1.786, 0.484, 22.234], [7.036, 9.86, 21.93], [2.324, 8.529, 16.081], [3.06, 3.428, 18.255], [3.534, 9.865, 21.936], [0.087, 4.549, 14.678], [0.035, 3.141, 23.34], [3.743, 2.083, 19.643], [8.787, 7.091, 23.688], [-0.142, 1.956, 19.609], [8.786, 5.721, 22.22], [1.785, 5.728, 22.225], [3.449, 7.226, 19.584], [5.279, 0.626, 20.056], [5.289, 4.287, 23.759], [8.477, 3.138, 19.191], [1.822, 5.842, 20.061], [5.284, 7.094, 23.686], [0.037, 1.893, 21.753], [7.035, 3.139, 23.336], [5.372, 3.222, 19.691], [3.854, 1.059, 17.895], [8.784, 9.531, 23.746], [8.775, 8.419, 19.884], [9.046, 4.777, 18.155], [8.787, 0.478, 22.229], [9.089, 4.378, 16.141], [7.034, 7.134, 21.732], [1.743, 4.944, 18.162], [6.6, 4.883, 15.602], [9.691, 2.548, 13.835], [1.364, 1.581, 13.636], [0.837, 6.563, 14.364], [5.572, 1.777, 11.556], [0.751, 4.053, 11.302], [5.393, 10.178, 16.004], [1.126, 10.108, 14.192], [7.214, 1.071, 15.545], [2.85, 6.434, 15.552], [4.168, 7.354, 14.084], [3.491, 9.76, 14.499], [-0.155, 8.76, 15.439], [3.112, 6.385, 17.779], [1.897, 9.962, 18.053], [8.557, 9.946, 16.333], [4.754, 5.195, 12.584], [7.356, 5.849, 17.886], [-0.147, 8.714, 17.958], [0.327, 3.659, 18.767]]}, "run_times": ["melt and quench of 2 cells with the learned potential PET-MAD, 64 runs (164 atoms): 2,238 to 6,788 s each on 4 vCPUs (AMD EPYC, Intel Xeon).", "r²SCAN relaxation, 128 runs (164 atoms): 142 to 1,430 s each on 16 vCPUs (AMD EPYC, Intel Xeon).", "HSE06 single point, 4 runs (164 atoms): 454 to 847 s each on 16 vCPUs (AMD EPYC, Intel Xeon)."]}